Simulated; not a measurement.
{"formula": "Ac2Ta2O7Cl2", "space_group": "C2/m", "property": "electric field gradients and quadrupole couplings", "method": {"name": "r²SCAN", "program": "dft", "known_error": "In our tests on 74 crystals, 83 quadrupole couplings of various elements lay typically 10% from the measured ones, and within 25% four times in five, though small ones can be far off."}, "notes": ["The gradients are for atoms at rest. Vzz is the tensor's principal value of largest size. A coupling is the size of eQVzz/h, for the isotope's tabulated quadrupole moment Q (Stone, IAEA, INDC(NDS)-0833, 2021). A site's number counts its element's sites in the structure's order.", "Spin–orbit coupling is left out, which can move the gradients at and beside Ta. In our tests it moved some heavy elements' by next to nothing, and Bi's in Bi₂Se₃ by over half.", "We haven't compared a gradient at Ac with measurement, so the known error doesn't cover it.", "The remaining notes are on the crystal's structure and ground state.", "In a wide-gap oxide of Ti, V, Nb, Ta, Mo or W, the gap in r²SCAN is typically 0 to 15% below the measured edge of absorption, by our tests."], "caution": "Some of these results are doubtful; see the notes after them.", "structure": {"cell": {"a": 15.77, "b": 4.001, "c": 7.088, "beta": 112.62}, "sites": [["Ac", "4i", 0.3134, 0, 0.3344], ["Ta", "4i", 0.0328, 0, 0.29], ["O", "2a", 0, 0, 0], ["O", "4i", 0.0768, 0, 0.649], ["O", "4i", 0.1667, 0, 0.4185], ["O", "4i", 0.4611, 0, 0.6776], ["Cl", "4i", 0.3244, 0, 0.9272]], "relaxed_in": "r²SCAN", "starting_structure": "a guess, made by putting other elements into another crystal's structure, and relaxing or resizing it with learned potentials"}, "values": {"sites": {"Ac": {"Vzz_1e21_V_per_m2": -7.3, "asymmetry": 0.94}, "Ta": {"Vzz_1e21_V_per_m2": 20.3, "asymmetry": 0.69, "isotope": "181Ta", "quadrupole_coupling_size_MHz": 1553, "highest_NQR_line_MHz": 316}, "O1": {"Vzz_1e21_V_per_m2": 3.52, "asymmetry": 0.03, "isotope": "17O", "quadrupole_coupling_size_MHz": 2.18, "highest_NQR_line_MHz": 0.653}, "O2": {"Vzz_1e21_V_per_m2": -1.28, "asymmetry": 0.57, "isotope": "17O", "quadrupole_coupling_size_MHz": 0.79, "highest_NQR_line_MHz": 0.224}, "O3": {"Vzz_1e21_V_per_m2": 2.91, "asymmetry": 0.66, "isotope": "17O", "quadrupole_coupling_size_MHz": 1.8, "highest_NQR_line_MHz": 0.505}, "O4": {"Vzz_1e21_V_per_m2": -3.4, "asymmetry": 0.93, "isotope": "17O", "quadrupole_coupling_size_MHz": 2.1, "highest_NQR_line_MHz": 0.563}, "Cl": {"Vzz_1e21_V_per_m2": 2.71, "asymmetry": 0.63, "Vzz_axis": "at 43° to its shortest bond (to Ac)", "isotope": "35Cl", "quadrupole_coupling_size_MHz": 5.35, "highest_NQR_line_MHz": 2.85}}}, "ground_state": {"method": "r²SCAN", "program": "dft", "energy_above_hull_meV_per_atom": 23, "magnetic_order": "none"}, "notes_on_the_results": {"notes": ["By Löwdin's projections, Cl's p orbital along the axis of Vzz holds 1.75 electrons, and the two across it 1.81 each on average. These counts move charge from anions to cations, so they compare only between sites with like neighbours, and to about 0.03 electron. In our tests an imbalance of under 0.2 electron followed the gradient poorly.", "Where the asymmetry is near 1, Vzz's sign and axis say little."]}, "run_times": {"this_property": ["r²SCAN single point with electric field gradients (13 atoms, 200 k-points): 35 s on 4 vCPUs (Intel Xeon).", "r²SCAN single point (13 atoms, 200 k-points): 62 s on 4 vCPUs (Intel Xeon).", "Together these used 6.5 vCPU-minutes."]}}